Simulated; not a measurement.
{"material": "amorphous SiO₂/largely crystalline HfO₂ with an oxide layer of 75% Li and 25% Eu", "family": "dipole layers between amorphous silica and largely crystalline hafnia", "design": {"dopant": "Li", "codopant": "Eu", "share": 25}, "added_cations_1e14_per_cm2": {"Eu": 1.81, "Li": 5.44}, "method": "Learned potentials made this structure. NEP89 quenched the two films, and PET-MAD relaxed them, and then, with every mass set to 25 u, melted the middle of the stack at 5000 K, held it at 3200 K for 4.5 ps, cooled it to 1400 K in 9 ps and then to 100 K, and relaxed it. r²SCAN in VASP at 420 eV (PAW, Γ point, dipole correction) then relaxed it for up to 12 steps, towards 0.12 eV/Å. Atoms tagged 0 stayed where the potentials put them, and those tagged 2 moved as one body. A threshold shift is the vacuum step of a blank, which is the same stack with a layer of HfO₂, less this stack's. The learned potential is poor for open 4f shells, so it melted Y in place of Eu, and only the DFT relaxation tells the two apart. There Eu is trivalent, with its 4f electrons held in the core, so their levels are left out of the gap. Our DFT code has no PAW file of Eu, Gd or Yb with 4f in the core, so VASP calculated these cells. The undoped ones are our DFT code's.", "check_against_measurements": "This method missed its check: for six elements, differences between mean shifts were 0.32 V off, where 0.25 was allowed and predicting no change gives 0.44. That supports a large change's direction, and not its size. The other quantities are unchecked. No measured shift was compared for Eu. No measured shift was compared for Li.", "limits": "There is no silicon channel, gate metal or fixed charge, and the layer was put at the interface by hand. The potentials have no explicit long-range electrostatics. PET-MAD's energies favour large dipoles more than r²SCAN's do, so it probably exaggerates differences between layers. The slab's free faces can set its gap. The melt's height is fixed by an assumed volume for each oxide, which the added thickness mostly repeats.", "note": "This is one small glass. Its step scatters from glass to glass by 0.6 to 1.2 V, depending on the layer, so only the mean of many is a prediction. A state's shares are of its weight inside VASP's PAW spheres, and another division would give other shares.", "zero_of_the_shifts": "The blank only adds HfO₂ to HfO₂, which should shift nothing, yet its vacuum step lies 0.26 ± 0.05 V from that of the stack with no layer, for an unknown cause. So the zero of these shifts is unsure by about that much, and those from the blank were mostly more negative than the measured ones.", "threshold_shift_of_all_cells_V": {"mean": -0.708, "standard_error": 0.075, "cells": 128, "mean_from_the_stack_with_no_layer": -0.443}, "r2SCAN": {"vacuum_step_hafnia_less_silica_eV": -0.73, "slab_gap_eV": 4.159, "highest_filled_state_shares": {"Si": 0.0, "O": 0.93, "Hf": 0.07, "Li": 0.0, "Eu": 0.0}, "lowest_empty_state_shares": {"Si": 0.0, "O": 0.14, "Hf": 0.86, "Li": 0.0, "Eu": 0.0}, "threshold_shift_V": -0.511, "largest_force_left_eV_per_angstrom": 0.098, "dopants": {"Eu": {"effective_coordination_number": 4.5, "oxygen_bond_angstrom": 2.227, "share_of_its_oxygens_on_Si": 0.56, "share_of_its_oxygens_on_Hf": 0.56}, "Li": {"effective_coordination_number": 3.02, "oxygen_bond_angstrom": 1.95, "share_of_its_oxygens_on_Si": 0.61, "share_of_its_oxygens_on_Hf": 0.5}}, "Si_O_Si_bridges": 40, "oxygens_on_one_Si": 15, "O_O_bonds": 0}, "structure_from_the_learned_potentials": {"cell_angstrom": [10.5, 10.5, 28.0], "elements": "Si Si O O O O Si Si O Si Si Si O O Si O O O O O Si Si Si O Si Si O O Si Si O Si O O O O O Si Si O O O O O O O O O O O Si O Si O O O Si O O O Si O O O O O O O O Si Si O O O O O Hf Hf Hf O O O Hf O O O O O Hf O Hf O Hf O O O O Hf O O Hf O Hf Hf Hf O O Hf Hf O Hf O O O O O Hf O O O O O Hf Hf Hf O Hf O Hf O O O O O O Hf O O O O O Hf O Hf Li O Li O O Li O Li O Eu O Eu Li Li", "tags": "11101110100010000010101010011111000100001110011001001010010111100110010111211111121212222121212112221222111211222212111221212112221111222222112111111111111111", "positions_angstrom": [[3.233, 1.494, 14.163], [8.03, 1.125, 9.113], [1.961, 5.761, 9.515], [2.651, 1.291, 7.162], [4.781, 1.425, 10.372], [6.479, 9.754, 15.059], [4.403, 10.445, 10.412], [8.625, 1.405, 6.053], [6.472, 7.523, 12.53], [2.862, 2.906, 7.092], [1.826, 6.92, 8.445], [10.411, 3.842, 6.003], [4.196, 6.818, 13.986], [6.499, 3.457, 7.326], [7.624, 4.631, 7.37], [4.256, 3.054, 6.171], [7.015, 5.874, 6.546], [8.949, 10.359, 5.63], [6.719, 4.329, 11.31], [7.37, 8.236, 5.504], [5.88, 0.721, 15.363], [3.783, 0.12, 7.2], [2.846, 4.454, 9.878], [3.461, 9.398, 6.168], [6.814, 8.68, 11.507], [7.291, 8.768, 8.711], [8.755, 1.414, 7.696], [10.442, 9.808, 11.935], [9.133, 0.202, 11.716], [7.862, 3.978, 10.282], [1.086, 0.306, 8.984], [2.616, 6.37, 13.903], [2.096, 7.242, 5.299], [6.136, 8.044, 7.82], [7.091, 1.838, 5.566], [2.407, 5.734, 15.358], [9.135, 4.276, 6.916], [0.604, 6.722, 5.787], [6.324, 7.329, 6.357], [3.176, 3.6, 8.551], [4.815, 1.126, 14.225], [7.777, 9.868, 12.082], [7.429, 2.465, 9.728], [7.843, 4.937, 8.934], [9.776, 2.42, 5.421], [7.549, 8.086, 10.136], [1.529, 8.296, 9.234], [1.421, 3.504, 6.586], [3.222, 7.095, 7.622], [9.14, 0.497, 10.104], [3.409, 7.758, 6.144], [8.639, 8.682, 7.751], [9.471, 3.218, 12.62], [4.869, 7.239, 5.635], [5.411, 9.306, 10.925], [10.0, 7.893, 5.522], [8.78, 8.806, 6.103], [2.91, 9.936, 10.909], [7.026, 10.352, 8.958], [9.264, 3.834, 11.094], [2.003, 3.649, 12.439], [0.54, 3.419, 13.069], [1.889, 3.57, 10.838], [5.224, 0.85, 6.975], [3.758, 9.966, 8.661], [9.168, 1.597, 12.511], [4.23, 4.802, 10.572], [0.204, 5.249, 5.166], [0.657, 6.54, 7.404], [2.117, 9.796, 9.493], [5.748, 2.313, 6.454], [8.638, 3.852, 13.802], [3.608, 2.343, 18.676], [8.61, 4.235, 16.983], [7.81, 2.479, 22.829], [8.535, 0.619, 17.451], [4.776, 5.494, 15.641], [4.721, 4.172, 18.715], [4.595, 7.76, 18.744], [3.554, 4.356, 17.07], [1.059, 0.894, 17.267], [2.56, 5.984, 22.822], [10.146, 7.59, 18.662], [10.252, 2.482, 22.772], [10.108, 9.458, 14.841], [7.812, 5.978, 22.824], [2.554, 9.483, 22.826], [10.206, 7.735, 20.815], [8.957, 7.731, 22.401], [0.898, 5.936, 19.16], [6.37, 9.479, 21.301], [0.898, 2.578, 19.183], [8.958, 0.728, 22.403], [8.902, 5.9, 18.971], [7.483, 4.226, 21.012], [6.441, 6.633, 15.89], [1.042, 7.649, 17.248], [3.704, 0.73, 22.402], [4.956, 0.729, 20.817], [7.485, 0.727, 21.015], [2.127, 2.614, 17.303], [4.957, 7.728, 20.814], [3.704, 7.732, 22.398], [3.706, 4.231, 22.403], [10.156, 0.9, 18.67], [5.97, 9.403, 19.142], [0.887, 4.26, 17.139], [1.12, 5.984, 21.295], [7.469, 5.952, 17.468], [6.129, 6.132, 19.012], [6.37, 5.978, 21.3], [7.484, 7.73, 21.013], [4.956, 4.23, 20.818], [10.208, 0.73, 20.816], [0.329, 9.493, 19.116], [10.253, 5.983, 22.768], [2.218, 6.024, 17.432], [6.152, 2.445, 19.077], [3.426, 9.461, 18.611], [2.234, 7.735, 21.007], [2.235, 0.734, 21.01], [3.976, 7.137, 16.947], [6.369, 2.476, 21.302], [7.434, 2.508, 17.447], [1.118, 9.484, 21.296], [5.402, 4.43, 14.159], [4.692, 0.494, 18.738], [10.248, 9.484, 22.771], [1.121, 2.483, 21.298], [2.559, 2.483, 22.827], [6.08, 4.272, 17.165], [5.268, 0.754, 16.882], [8.885, 2.586, 18.9], [2.398, 0.133, 13.96], [4.995, 9.479, 22.769], [8.957, 4.228, 22.399], [5.001, 2.479, 22.775], [5.003, 5.983, 22.774], [7.806, 9.48, 22.834], [2.235, 4.232, 21.012], [3.542, 5.947, 19.1], [10.034, 4.244, 18.693], [10.207, 4.229, 20.813], [0.98, 9.369, 13.54], [9.665, 4.197, 15.275], [8.576, 7.788, 17.358], [5.323, 3.131, 10.411], [2.6, 5.131, 12.826], [3.032, 2.516, 12.925], [10.118, 9.829, 8.864], [7.045, 1.871, 15.506], [6.92, 3.326, 14.181], [1.617, 7.517, 13.444], [8.396, 9.49, 16.012], [2.775, 2.227, 15.51], [5.301, 5.583, 12.31], [1.745, 9.497, 17.608], [5.815, 8.034, 14.351]]}, "structure_after_r2SCAN": {"cell_angstrom": [10.5, 10.5, 28.0], "elements": "Si Si O O O O Si Si O Si Si Si O O Si O O O O O Si Si Si O Si Si O O Si Si O Si O O O O O Si Si O O O O O O O O O O O Si O Si O O O Si O O O Si O O O O O O O O Si Si O O O O O Hf Hf Hf O O O Hf O O O O O Hf O Hf O Hf O O O O Hf O O Hf O Hf Hf Hf O O Hf Hf O Hf O O O O O Hf O O O O O Hf Hf Hf O Hf O Hf O O O O O O Hf O O O O O Hf O Hf Li O Li O O Li O Li O Eu O Eu Li Li", "tags": "11101110100010000010101010011111000100001110011001001010010111100110010111211111121212222121212112221222111211222212111221212112221111222222112111111111111111", "positions_angstrom": [[3.191, 1.497, 14.282], [8.048, 1.116, 9.12], [1.959, 5.751, 9.513], [2.651, 1.291, 7.162], [4.762, 1.436, 10.378], [6.388, 9.735, 15.207], [4.392, 10.451, 10.429], [8.625, 1.405, 6.053], [6.448, 7.559, 12.59], [2.862, 2.906, 7.092], [1.826, 6.92, 8.445], [10.411, 3.842, 6.003], [4.154, 6.786, 14.146], [6.499, 3.457, 7.326], [7.624, 4.631, 7.37], [4.256, 3.054, 6.171], [7.015, 5.874, 6.546], [8.949, 10.359, 5.63], [6.709, 4.307, 11.315], [7.37, 8.236, 5.504], [5.911, 0.749, 15.489], [3.783, 0.12, 7.2], [2.855, 4.45, 9.888], [3.461, 9.398, 6.168], [6.801, 8.694, 11.538], [7.291, 8.768, 8.711], [8.755, 1.414, 7.696], [10.439, 9.82, 11.991], [9.13, 0.213, 11.741], [7.864, 3.979, 10.286], [1.065, 0.298, 8.97], [2.574, 6.342, 14.018], [2.096, 7.242, 5.299], [6.136, 8.044, 7.82], [7.091, 1.838, 5.566], [2.323, 5.66, 15.448], [9.135, 4.276, 6.916], [0.604, 6.722, 5.787], [6.324, 7.329, 6.357], [3.176, 3.6, 8.551], [4.777, 1.176, 14.435], [7.774, 9.875, 12.109], [7.455, 2.462, 9.73], [7.843, 4.937, 8.934], [9.776, 2.42, 5.421], [7.521, 8.097, 10.153], [1.528, 8.302, 9.221], [1.421, 3.504, 6.586], [3.222, 7.095, 7.622], [9.142, 0.466, 10.119], [3.409, 7.758, 6.144], [8.639, 8.682, 7.751], [9.457, 3.244, 12.628], [4.869, 7.239, 5.635], [5.404, 9.331, 10.961], [10.0, 7.893, 5.522], [8.78, 8.806, 6.103], [2.896, 9.94, 10.902], [7.026, 10.352, 8.958], [9.266, 3.869, 11.102], [2.01, 3.654, 12.486], [0.528, 3.416, 13.059], [1.948, 3.549, 10.881], [5.224, 0.85, 6.975], [3.758, 9.966, 8.661], [9.139, 1.625, 12.505], [4.238, 4.819, 10.572], [0.204, 5.249, 5.166], [0.657, 6.54, 7.404], [2.116, 9.805, 9.48], [5.748, 2.313, 6.454], [8.623, 3.883, 13.809], [3.496, 2.236, 18.755], [8.493, 4.145, 17.102], [7.655, 2.4, 22.93], [8.432, 0.512, 17.586], [4.708, 5.418, 15.772], [4.603, 4.089, 18.826], [4.482, 7.676, 18.842], [3.437, 4.272, 17.193], [0.926, 0.832, 17.389], [2.405, 5.904, 22.924], [10.047, 7.49, 18.78], [10.097, 2.402, 22.873], [10.154, 9.479, 14.909], [7.657, 5.898, 22.926], [2.398, 9.403, 22.928], [10.051, 7.655, 20.917], [8.802, 7.651, 22.503], [0.768, 5.837, 19.266], [6.215, 9.399, 21.403], [0.761, 2.507, 19.293], [8.802, 0.648, 22.505], [8.777, 5.807, 19.098], [7.328, 4.146, 21.114], [6.364, 6.556, 16.026], [0.958, 7.558, 17.384], [3.549, 0.65, 22.503], [4.801, 0.649, 20.919], [7.33, 0.647, 21.117], [1.994, 2.536, 17.425], [4.802, 7.648, 20.916], [3.549, 7.652, 22.5], [3.551, 4.151, 22.505], [10.033, 0.816, 18.787], [5.856, 9.326, 19.264], [0.771, 4.182, 17.25], [0.965, 5.904, 21.397], [7.372, 5.848, 17.602], [5.999, 6.058, 19.122], [6.215, 5.898, 21.402], [7.329, 7.651, 21.115], [4.801, 4.15, 20.92], [10.052, 0.65, 20.918], [0.211, 9.406, 19.22], [10.098, 5.903, 22.87], [2.106, 5.927, 17.538], [6.023, 2.393, 19.238], [3.378, 9.432, 18.6], [2.079, 7.655, 21.109], [2.08, 0.654, 21.112], [3.894, 7.023, 17.059], [6.214, 2.396, 21.403], [7.295, 2.378, 17.571], [0.962, 9.404, 21.398], [5.374, 4.391, 14.278], [4.631, 0.44, 18.85], [10.093, 9.404, 22.873], [0.966, 2.403, 21.4], [2.404, 2.403, 22.929], [5.967, 4.185, 17.301], [5.477, 0.911, 17.086], [8.747, 2.494, 18.998], [2.405, 0.128, 13.96], [4.84, 9.399, 22.871], [8.802, 4.148, 22.501], [4.846, 2.399, 22.877], [4.848, 5.903, 22.876], [7.65, 9.4, 22.936], [2.08, 4.153, 21.114], [3.407, 5.882, 19.204], [9.9, 4.154, 18.798], [10.052, 4.149, 20.915], [0.982, 9.368, 13.587], [9.527, 4.095, 15.418], [8.518, 7.649, 17.449], [5.321, 3.142, 10.448], [2.586, 5.149, 12.876], [3.033, 2.555, 13.063], [10.132, 9.72, 8.955], [7.128, 1.85, 15.536], [6.922, 3.293, 14.247], [1.604, 7.517, 13.556], [8.383, 9.387, 16.087], [2.651, 2.139, 15.644], [5.284, 5.575, 12.392], [1.628, 9.431, 17.701], [5.716, 8.024, 14.471]]}, "run_times": ["melt and quench of 2 cells with the learned potential PET-MAD, 64 runs (158 atoms): 2,385 to 8,023 s each on 4 vCPUs (AMD EPYC, Intel Xeon).", "r²SCAN relaxation in VASP, 128 runs (158 atoms): 841 to 3,343 s each on 16 vCPUs (AMD EPYC, Intel Xeon).", "HSE06 single point in VASP, 4 runs (158 atoms): 1,158 to 1,667 s each on 16 vCPUs (AMD EPYC, Intel Xeon)."]}